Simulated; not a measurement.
{"formula": "ZrSi2", "space_group": "Cmcm", "property": "relaxed structure and ground state", "method": {"name": "r²SCANh", "program": "dft", "in_general": "The crystal is relaxed with density functional theory in a plane-wave PAW code, using r²SCANh, a hybrid of r²SCAN with a tenth of exact exchange, with spin. DFT starts from a learned potential's guess (PET-MAD or PET-OMat) where that lies near the starting structure, and from the starting structure too where the guess goes far. A few collinear magnetic orders are tried wherever a moment survives, and the relaxation keeps the starting symmetry unless such an order lowers it. All this is at 0 K, for perfectly ordered crystals, without zero-point energy, spin–orbit coupling, a Hubbard U or long-range dispersion forces. Here r²SCAN relaxes each crystal first and searches its magnetic orders. r²SCANh then relaxes it again on a coarser k-mesh, and its energy is corrected to the usual mesh by the change that r²SCAN shows between the two. That leaves an error of about 2 meV per atom in an insulator, and up to 20 in a metal. Where both functionals give a crystal no moments and a gap of over 0.15 eV, and r²SCAN shows that the coarser mesh displaces its structure, that is corrected in the same way."}, "notes": ["r²SCANh began from r²SCAN's result, and ran on a coarser k-mesh. Its energy is corrected to the usual mesh by the change that r²SCAN shows between the two, which in a metal leaves it uncertain by 5 to 20 meV per atom."], "structure": {"cell": {"a": 3.689, "b": 14.813, "c": 3.655}, "sites": [["Zr", "4c", 0, 0.1059, 0.25], ["Si", "4c", 0, 0.448, 0.25], ["Si", "4c", 0, 0.7496, 0.25]], "relaxed_in": "r²SCANh", "starting_structure": "a measured one from the Crystallography Open Database", "before_relaxation": {"space_group": "Cmcm", "cell": {"a": 3.706, "b": 14.735, "c": 3.672}, "sites": [["Zr", "4c", 0, 0.1054, 0.25], ["Si", "4c", 0, 0.4478, 0.25], ["Si", "4c", 0, 0.7504, 0.25]]}}, "values": {"volume_Å3_per_atom": 16.65, "density_g_per_cm3": 4.9, "formation_energy_eV_per_atom": -0.677, "band_gap_eV": 0.0, "magnetic_order": "none"}, "measured": ["Measured at an unlisted temperature: a = 3.706 Å, b = 14.735 Å and c = 3.672 Å (Zatorska et al., Journal of Alloys and Compounds 346, 154, 2002; COD 1532424). The relaxed volume is 0.4% smaller. In the measured cell, the relaxed fractional coordinates put every atom within 0.02 Å of its measured place."], "notes_on_the_results": {"notes": ["Relaxed ZrSi₂: space group Cmcm, 6 atoms in the primitive cell, 16.65 Å³ per atom, 4.90 g/cm³", "Neighbours: Zr has 10 Si at 2.72 to 2.98 Å and 6 Zr (2 at 3.63, 2 at 3.65 and 2 at 3.69 Å). Si1 has 2 Si at 2.39 Å (100° apart) and 6 Zr (4 at 2.72 and 2 at 2.98 Å). Si2 has 4 Si at 2.60 Å and 4 Zr (2 at 2.81 and 2 at 2.82 Å).", "Formation energy: −0.677 eV per atom, from ω-Zr (space group P6/mmm; r²SCANh puts this form 13 meV per atom lower than hcp Zr) and Si (space group Fd-3m).", "Magnetism: no moments. No lower state with moments came from a search in r²SCAN.", "r²SCAN had relaxed the crystal to 16.75 Å³ per atom.", "Band gap (r²SCANh): none, so it is a metal."]}, "run_times": {"this_calculation": ["r²SCAN single point, 7 runs (6 atoms): from 5 s (320 k-points, light settings) to 20 s (896 k-points) on 4 vCPUs, summing to 88 s.", "r²SCAN relaxation (6 atoms, 384 k-points, 5 steps): 23 s on 4 vCPUs (Intel Xeon).", "r²SCAN relaxation (6 atoms, 896 k-points, 4 steps): 14 s on 16 vCPUs (Intel Xeon).", "r²SCANh relaxation (6 atoms, 189 k-points, 4 steps): 3.8 min on 16 vCPUs (Intel Xeon).", "Together these used 72 vCPU-minutes."]}}